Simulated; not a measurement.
{"formula": "NbFeGe", "space_group": "P-62m", "property": "plasma frequency and Fermi velocity", "method": {"name": "r²SCAN", "program": "The DFT code and BoltzTraP2 26.3.1", "known_error": "In our tests on 28 metals, its plasma frequencies missed the measured ones by 13% in the median and were mostly too high, most of all in the magnets Fe and FeSn, at 1.7 and 2.6 times the measured."}, "notes": ["BoltzTraP2 interpolated the bands from 924 irreducible k-points. The sums over the Fermi surface are at 300 K, without spin–orbit coupling, averaged over magnetic domains. The plasma frequency is Drude's, unscreened. All electrons are taken to have one mean free path λ, which isn't calculated. Correlations that make electrons heavier are left out.", "These are the figures of the magnetic order that is given, and can change much with that order.", "The remaining notes are on the crystal's structure and ground state.", "r²SCAN puts the magnetic metals Cr, Fe and Co too low in energy beside many of their compounds, so one that has been made can seem unstable, most of all where that element is among its competing phases.", "r²SCAN can give a metal moments that are too large, or that the real one lacks, and can choose the wrong order."], "caution": "The crystal's structure or ground state is in some doubt; see the notes after the results.", "values": {"plasma_frequency_eV": 1.8, "rms_fermi_velocity_1e5_m_per_s": 1.84, "resistivity_times_mean_free_path_1e-16_ohm_m2": 30.4, "lowest_plasma_frequency_eV": 1.49, "highest_plasma_frequency_eV": 2.29, "resistivity_times_mean_free_path_along_best_axis_1e-16_ohm_m2": 19.7, "resistivity_times_mean_free_path_along_worst_axis_1e-16_ohm_m2": 41.7}, "structure": {"cell": {"a": 6.546, "c": 3.553}, "sites": [["Nb", "3f", 0.4092, 0, 0], ["Fe", "3g", 0.7466, 0, 0.5], ["Ge", "1a", 0, 0, 0], ["Ge", "2d", "1/3", "2/3", 0.5]], "relaxed_in": "r²SCAN", "starting_structure": "a calculated one from the Alexandria database"}, "ground_state": {"method": "r²SCAN", "program": "dft", "energy_above_hull_meV_per_atom": 19, "magnetic_order": "antiferromagnetic"}, "notes_on_the_results": {"notes": ["The plasma frequency is 1.49 eV in the ab plane and 2.29 along c, with a root mean square of 1.80. On their own k-mesh, these sums have 0.54 states per eV and atom at the Fermi level.", "The resistivity times λ is 41.7 × 10⁻¹⁶ Ω m² in the ab plane and 19.7 along c, with a harmonic mean of 30.4.", "The remaining notes are on the crystal's structure and ground state.", "The crystal lies 19 meV per atom above another structure of this formula, one from our own calculations in space group P4/nmm.", "A non-collinear magnetic order, of which none was calculated, is likely to be lower.", "In its magnetic order, a distortion strains the crystal by up to 0.3% and shifts atoms by up to 0.03 Å, which is averaged out in the structure that is given."]}, "run_times": {"this_property": ["r²SCAN single point with band energies, 9 runs (18 atoms, 360 k-points, spin-polarised): from 39 s (bands at 60 k-points) to 3.5 min (bands at 308 k-points) on 16 vCPUs, summing to 22 min.", "BoltzTraP2, band interpolation and Boltzmann transport, 4 runs (18 atoms, 18 bands): from 3 s (60 irreducible k-points) to 8 s (924 irreducible k-points) on 4 vCPUs (AMD EPYC), summing to 19 s.", "Together these used 5.9 vCPU-hours."]}}